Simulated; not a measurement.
{"formula": "Ni2RhSb", "space_group": "P4/mmm", "property": "orbital make-up of the electronic states", "method": {"name": "r²SCAN, with Löwdin's projections of the states", "program": "our DFT code", "known_error": "In our tests on 61 crystals, our DFT code and VASP agreed within 0.05 eV on a centre and 1 point on a share nine times in ten, but another choice of orbitals often changes a share by 10 to 60% of itself, and typically moves a centre by 0.1 eV, or by 0.3 for an early metal's d and 0.7 for a metal's p."}, "notes": ["Our DFT code projects the states on free atoms' orbitals, made orthogonal by Löwdin's method, and our own script averages over energy, so counts and shares are approximate.", "A shell's centre is the mean energy of the middle 80% of its filled states, over all its element's atoms, and its marks are the means around their 10% and 90% points. Its count includes its share of the bonds, so a formally empty shell has one too.", "Energies are from the Fermi level, and states are counted down to −12 eV, or −17 for Sb 5s and Sb 5p. A shell may have gaps between its marks, so its centre is a mean and needn't be a level. Weight in a distant band can pull a mark far out, and the centre too.", "Densities of states are of both spins, and are converged to about 5%, except beside narrow peaks and in dips. Those at the Fermi level are averaged over about 0.1 eV, so beside a steep edge they take in its tail.", "The rest of the states lies in shells that aren't named, such as most elements' outer s, or in no orbital, as between the atoms. Most metals' empty p shells aren't projected on, so their neighbours' counts and shares take in part of that weight.", "These states are calculated without spin–orbit coupling, which would split Sb 5p."], "structure": {"cell": {"a": 3.792, "c": 3.75}, "sites": [["Ni", "2e", 0, 0.5, 0.5], ["Rh", "1a", 0, 0, 0], ["Sb", "1c", 0.5, 0.5, 0]], "relaxed_in": "r²SCAN", "starting_structure": "a calculated one from the Alexandria database"}, "values": {"filled_shells": {"Ni 3d": {"electrons_per_atom": 8.9, "centre_eV": -1.8, "lower_mark_eV": -3.7, "upper_mark_eV": -0.7}, "Rh 4d": {"electrons_per_atom": 8.5, "centre_eV": -2.91, "lower_mark_eV": -5.4, "upper_mark_eV": -0.8}, "Sb 5s": {"electrons_per_atom": 1.6, "centre_eV": -10.89, "lower_mark_eV": -12.4, "upper_mark_eV": -3.8}, "Sb 5p": {"electrons_per_atom": 3.3, "centre_eV": -5.37, "lower_mark_eV": -7.2, "upper_mark_eV": -2.6}}, "states_at_the_fermi_level_per_eV_per_atom": 0.52, "mean_states_per_eV_per_atom_in_ranges_from_the_fermi_level": {"−1.5 to 0 eV": 1.91, "−0.3 to 0 eV": 0.81, "0 to 0.3 eV": 0.49, "0 to 1.5 eV": 0.53}, "shares_at_the_fermi_level_percent": {"Ni 3d": 66, "Rh 4d": 24, "Sb 5p": 7, "the rest": 3}, "states_at_the_fermi_level_per_eV_per_atom_of_its_element": {"Ni 3d": 0.68, "Rh 4d": 0.49, "Sb 5s": 0.006, "Sb 5p": 0.15}}, "ground_state": {"method": "r²SCAN", "program": "our DFT code", "energy_above_hull_meV_per_atom": 91, "magnetic_order": "none"}, "notes_on_the_results": {"notes": ["Within 1.5 eV of the Fermi level the density of states, per eV and atom and averaged over about 0.1 eV, is highest (3.83) at −1.30 eV. It stays above half of that from −1.63 to −0.88 eV, which reaches beyond those 1.5 eV. Within 1.5 eV of the Fermi level it is lowest (0.36) at the upper end of that range."]}, "run_times": {"this_property": ["Our DFT code, r²SCAN single point with density of states (4 atoms, 810 k-points, 5,202-point k-mesh for the density of states): 22 s on 4 vCPUs (AMD EPYC)."]}}